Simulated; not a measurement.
{"formula": "Cs4Rb2BiAs", "space_group": "P-6m2", "property": "spin–orbit splittings at the band edges", "method": {"name": "r²SCAN with spin–orbit coupling", "program": "dft", "known_error": "In our tests on 11 semiconductors with no atom heavier than tellurium, r²SCAN's split-off energies were typically 5% under the measured ones (in Carrier and Wei, arXiv:cond-mat/0403409), while its gaps are usually too narrow, and its spin splittings have had only one test against measurement (Sakano et al., arXiv:1205.3005)."}, "notes": ["The bands, and so the gap, were made self-consistent with spin–orbit coupling, with no atom moved.", "Coordinates of k are in the reciprocal axes of the conventional cell.", "The remaining notes are on the crystal's structure and ground state.", "Without spin–orbit coupling, the gap in r²SCAN+rVV10 of a compound of Pb, Bi or Po can be far wider than the real one, as it is in PbTe and Bi₂Te₃.", "With spin–orbit coupling a gap in r²SCAN+rVV10 is usually too narrow, so it needn't be nearer the real one than the gap without."], "caution": "Some of these results are doubtful; see the notes after them.", "values": {"r²SCAN_gap_without_the_coupling_eV": 0.22, "r²SCAN_gap_with_the_coupling_eV": 0.07, "valence_top_at": "near k = (0.48, 0.04, 0)", "conduction_bottom_at": "Γ", "valence_spin_splitting_meV": 16, "valence_spin_splitting_coefficient_α_eV_Å": 0.2, "conduction_spin_splitting_meV": 0, "conduction_spin_splitting_coefficient_α_eV_Å": "under 0.05"}, "structure": {"cell": {"a": 6.274, "c": 11.605}, "sites": [["Cs", "2g", 0, 0, 0.3391], ["Cs", "2h", "1/3", "2/3", 0.1742], ["Rb", "1e", "2/3", "1/3", 0], ["Rb", "1f", "2/3", "1/3", 0.5], ["Bi", "1a", 0, 0, 0], ["As", "1d", "1/3", "2/3", 0.5]], "relaxed_in": "r²SCAN+rVV10", "starting_structure": "a calculated one from the Open Quantum Materials Database"}, "ground_state": {"method": "r²SCAN+rVV10", "program": "dft", "energy_above_hull_meV_per_atom": 20, "magnetic_order": "none"}, "notes_on_the_results": {"notes": ["In so narrow a gap the coupling may have inverted the bands, which this calculation doesn't check.", "r²SCAN's gap with the coupling, 0.07 eV, is well under HSE06's with spin–orbit coupling, 0.17, which can make the spin splittings many times too large.", "Without the coupling, neither edge is a threefold level that lies clear of the other bands, so no split-off energy is given.", "Spins at the valence edge: the band's two branches lie 16 meV apart. The edge lies 0.042 Å⁻¹ from M, where time reversal makes them meet, and 2.8 meV higher than the band there. Near M they part by 2αk, with a linear coefficient α of 0.20 eV Å along [0 1 0] and next to nothing across it. The spins keep mostly to one axis, along [0 0 1]. Their component along it makes up 96% of their squared length, with each direction of k weighted by its splitting squared. Rashba's pattern makes up 31% of the spins' squared length, with the same weights.", "Spins at the conduction edge: the band's two branches lie within 1 meV of each other. Near Γ they have no splitting that is linear in k, or one with a coefficient under 0.05 eV Å.", "The remaining notes are on the crystal's structure and ground state.", "Spin–orbit coupling takes the ground state's density of states at the Fermi level from 0.00 to 0.15 per eV per atom."]}, "run_times": {"this_property": ["r²SCAN single point, 2 runs (8 atoms): 9 s (32 k-points) and 11 s (144 k-points) on 4 vCPUs.", "r²SCAN single point with band energies, 2 runs (8 atoms, 75 k-points): 24 s (bands at 18 k-points) and 25 s (bands at 56 k-points) on 4 vCPUs (Intel Xeon).", "r²SCAN+SOC single point with band energies (8 atoms, 75 k-points, with a search for the band edges over many further k-points): 40 s on 16 vCPUs (Intel Xeon).", "Together these used 15 vCPU-minutes."]}}